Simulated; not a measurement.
{"formula": "Sr3Ni2", "space_group": "Cmmm", "property": "optical response and colour of a metal", "method": {"name": "r²SCAN", "program": "dft", "known_error": "In our tests on 21 metals, its reflectance near 633 nm missed the measured one by 4 percentage points in the median, but by 19 to 28 in copper, TiN and AuAl₂, and in an earlier test by 38 in VN."}, "notes": ["The spectrum is that of independent particles, without local fields or spin–orbit coupling. The free electrons' damping isn't calculated, but taken as 0.1 eV. The transitions between bands are smeared by 0.1 eV, and their lifetimes, which would smooth peaks and dips, are left out.", "A reflectance is a flat surface's at normal incidence, and the colour is that of its mirror reflection in daylight. They and ε are means over polarisations. The film is free-standing and has that mean ε, and the sunlight is AM1.5G. The sphere is far smaller than the wavelength, and a value for a range is a mean over photon energy. The dip is the lowest clear local minimum from 390 to 750 nm, and its place is only rough.", "These are the figures of the magnetic order that is given, and can change much with that order. The plasma energy and colour can be far off if the moments are false.", "The lowest plasmon is taken as the first energy at which ε₁ rises through zero with an ε₂ under 2, or under 5 if that zero is sharp. The strongest peak of energy loss can lie far higher."], "caution": "The crystal's structure or ground state is in some doubt; see the notes after the results.", "structure": {"cell": {"a": 4.185, "b": 17.007, "c": 4.446}, "sites": [["Sr", "2a", 0, 0, 0], ["Sr", "4j", 0, 0.341, 0.5], ["Ni", "4i", 0, 0.2223, 0]], "relaxed_in": "r²SCAN", "starting_structure": "a calculated one from the Alexandria database"}, "values": {"unscreened_plasma_energy_of_free_electrons_eV": 2.61, "least_unscreened_plasma_energy_over_polarisations_eV": 2.2, "polarisation_of_plasmon_and_onset": "along a", "lowest_plasmon_eV": 6.11, "interband_onset_eV": null, "reflectance_percent": {"450 nm": 51, "550 nm": 50, "633 nm": 48, "650 nm": 48}, "permittivity_at_633_nm": {"ε1": -1.3, "ε2": 13}, "dip_in_reflectance": {"wavelength_nm": 670, "reflectance_percent": 47}, "interband_ε2": {"0.5 eV": 38, "0.75 eV": 34, "1 eV": 26, "1.25 eV": 16, "1.5 eV": 14, "2 eV": 13, "3 eV": 6.6, "5 eV": 1.9}, "plasmonic_quality_−ε1/ε2_at_633_nm": 0.1, "colour_CIELAB": {"L*": 76, "a*": 0, "b*": -2, "C*": 2}, "sunlight_absorbed_by_an_opaque_piece_percent": 46, "daylight_through_a_10_nm_film_percent": 36, "width_of_hyperbolic_range_eV": 0.0, "absorption_of_a_small_sphere_in_water_um2_per_um3": {"400 to 700 nm": 26, "700 to 1350 nm": 9.2}, "mean_interband_ε2_from_800_to_2500_nm": 25}, "ground_state": {"method": "r²SCAN", "program": "dft", "energy_above_hull_meV_per_atom": 88, "magnetic_order": "ferromagnetic", "kind_of_order_is_decided_in_this_method": false}, "notes_on_the_results": {"notes": ["The free electrons' plasma energy is 2.61 eV (2.9 along a, 2.7 along b and 2.2 along c). The plasmon is given for light polarised along a, where the crystal conducts best. With the transitions between bands, the lowest plasmon lies at 6.11 eV, where that polarisation's ε₁ rises through zero and ε₂, with the free electrons' part, is 1.2. By axis, the lowest plasmons are: 6.11 eV along a, 6.48 eV (a zero at 1.63 eV is too damped) along b and 6.53 eV (a zero at 0.38 eV is too damped) along c.", "For light polarised along a, the ε₂ of the transitions between bands is already over 1 at 0.3 eV, the lowest energy that is looked at, so no onset is given. A clear window, in which it stays under 1 just above the plasmon, is looked for only where the plasmon lies under 5 eV.", "At 633 nm, by axis, ε is −3.3 + 17i along a, 0.79 + 11i along b and −1.3 + 11i along c. Depending on the polarisation, it reflects 55% along a, 43% along b and 46% along c, a contrast of 12 points.", "Between 0.5 and 5 eV, a small sphere of it in water absorbs with its most prominent peak at 4.25 eV, where its cross-section for each volume is 124 μm² per μm³ and ε is −2.3 + 1.7i for the polarisation that absorbs most. The sphere's plasmon needs ε₁ near −3.5 and a small ε₂.", "From 7.05 eV to 7.70 eV, ε₁ is negative for one polarisation and positive for another, and that is the widest of several such stretches. But to count as hyperbolic it has to be larger in size than ε₂ in both, and no such range is 0.05 eV wide. Within that stretch it comes nearest at 7.24 eV, where ε is 0.53 + 1.2i along a, 0.07 + 1.5i along b and −0.18 + 1.7i along c.", "The remaining notes are on the crystal's structure and ground state.", "The magnetic order is undecided, since the lowest states are too close to rank with confidence. DFT often gives a metal weak moments that the real one lacks, so this one's may not be real."]}, "run_times": {"this_property": ["r²SCAN single point with independent-particle optics (5 atoms, 576 k-points, 102 bands, k·p interpolation between the k-points, spin-polarised): 4.4 min on 4 vCPUs (AMD EPYC)."]}}